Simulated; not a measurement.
{"material": "amorphous SiO₂/largely crystalline HfO₂ with an oxide layer of 75% Li and 25% Mo", "family": "dipole layers between amorphous silica and largely crystalline hafnia", "design": {"dopant": "Mo", "codopant": "Li", "share": 75}, "added_cations_1e14_per_cm2": {"Li": 5.44, "Mo": 1.81}, "method": "Learned potentials made this structure. NEP89 quenched the two films, and PET-MAD relaxed them, and then, with every mass set to 25 u, melted the middle of the stack at 5000 K, held it at 3200 K for 4.5 ps, cooled it to 1400 K in 9 ps and then to 100 K, and relaxed it. r²SCAN at 500 eV (PAW, Γ point, dipole correction) then relaxed it for up to 12 steps, towards 0.12 eV/Å. Atoms tagged 0 stayed where the potentials put them, and those tagged 2 moved as one body. The undoped stacks' and crystalline oxides' values were calculated beforehand in the DFT code, with the same PAW files. A threshold shift is the vacuum step of a blank, which is the same stack with a layer of HfO₂, less this stack's.", "check_against_measurements": "This method missed its check: for six elements, differences between mean shifts were 0.32 V off, where 0.25 was allowed and predicting no change gives 0.44. That supports a large change's direction, and not its size. The other quantities are unchecked. No measured shift was compared for Li. No measured shift was compared for Mo.", "limits": "There is no silicon channel, gate metal or fixed charge, and the layer was put at the interface by hand. The potentials have no explicit long-range electrostatics. PET-MAD's energies favour large dipoles more than r²SCAN's do, so it probably exaggerates differences between layers. The slab's free faces can set its gap. The melt's height is fixed by an assumed volume for each oxide, which the added thickness mostly repeats.", "note": "This is one small glass. Its step scatters from glass to glass by 0.6 to 1.2 V, depending on the layer, so only the mean of many is a prediction. A state's shares are as the DFT code divides it among the atoms, and another division would give other shares.", "zero_of_the_shifts": "The blank only adds HfO₂ to HfO₂, which should shift nothing, yet its vacuum step lies 0.26 ± 0.05 V from that of the stack with no layer, for an unknown cause. So the zero of these shifts is unsure by about that much, and those from the blank were mostly more negative than the measured ones.", "threshold_shift_of_all_cells_V": {"mean": -0.818, "standard_error": 0.082, "cells": 128, "mean_from_the_stack_with_no_layer": -0.553}, "r2SCAN": {"vacuum_step_hafnia_less_silica_eV": -1.18, "slab_gap_eV": 2.86, "highest_filled_state_shares": {"Si": 0.03, "O": 0.93, "Hf": 0.02, "Li": 0.02, "Mo": 0.01}, "lowest_empty_state_shares": {"Si": 0.0, "O": 0.39, "Hf": 0.04, "Li": 0.01, "Mo": 0.56}, "threshold_shift_V": -0.652, "largest_force_left_eV_per_angstrom": 0.525, "dopants": {"Li": {"effective_coordination_number": 3.06, "oxygen_bond_angstrom": 1.927, "share_of_its_oxygens_on_Si": 0.44, "share_of_its_oxygens_on_Hf": 0.67}, "Mo": {"effective_coordination_number": 4.17, "oxygen_bond_angstrom": 1.789, "share_of_its_oxygens_on_Si": 0.11, "share_of_its_oxygens_on_Hf": 0.67}}, "Si_O_Si_bridges": 44, "oxygens_on_one_Si": 8, "O_O_bonds": 0}, "structure_from_the_learned_potentials": {"cell_angstrom": [10.5, 10.5, 28.0], "elements": "Si O O O O Si O Si O O O O O O O O Si O O O O Si Si O Si Si Si Si O O O O O O O O O Si O O O Si Si O O O Si O Si Si Si Si O O Si O O O O O O O Si Si O O Si Si O Si O O Hf O O O Hf O O Hf O Hf Hf Hf O O O Hf Hf Hf O O O O O O O O O O O Hf O Hf Hf O O O Hf Hf O Hf O Hf O O O O O Hf Hf O O O O O Hf O O O O Hf Hf O Hf O O O O O O O Hf Hf Li Li O Mo Li O O Li O O Mo O O O Li O Li", "tags": "11111001100110100000000001110111011111111100100110011011011010110000000121211111112121121212121212212222112111111121222221222111221221112222122211111111111111111", "positions_angstrom": [[2.006, 8.402, 12.347], [6.951, 4.445, 11.716], [7.168, 0.28, 14.868], [0.419, 8.731, 11.983], [4.218, 0.073, 10.317], [8.188, 0.898, 6.674], [1.486, 5.811, 5.025], [2.792, 0.498, 10.991], [8.722, 6.066, 19.192], [5.612, 6.841, 7.022], [10.018, 4.666, 8.285], [9.117, 5.651, 10.932], [6.487, 2.674, 15.63], [2.063, 1.444, 7.645], [8.994, 9.092, 10.072], [3.98, 1.221, 5.697], [5.26, 0.381, 6.267], [0.76, 6.857, 7.341], [5.217, 0.581, 7.868], [10.128, 4.132, 5.778], [8.543, 2.496, 7.001], [6.962, 6.324, 7.82], [1.515, 7.2, 5.934], [6.756, 0.891, 5.862], [4.861, 9.972, 8.976], [2.257, 5.767, 10.979], [9.556, 1.91, 10.616], [7.359, 1.858, 14.537], [9.312, 0.175, 5.7], [2.861, 2.031, 11.47], [7.026, 6.964, 11.957], [3.4, 4.633, 10.907], [3.102, 7.544, 6.148], [2.628, 7.33, 11.243], [5.302, 2.642, 10.939], [2.743, 9.89, 12.193], [6.295, 9.417, 9.605], [10.086, 4.717, 11.873], [1.69, 0.093, 9.89], [10.247, 1.572, 9.164], [6.822, 5.745, 9.401], [6.796, 2.83, 11.542], [1.259, 4.335, 5.739], [4.125, 8.691, 8.283], [1.517, 5.773, 9.576], [7.865, 5.227, 6.955], [2.407, 1.551, 6.015], [8.258, 9.191, 12.522], [7.128, 8.167, 13.126], [0.943, 5.465, 8.162], [9.067, 4.085, 7.034], [7.791, 9.154, 8.981], [5.477, 8.677, 16.663], [0.387, 9.993, 7.564], [9.526, 9.498, 11.562], [7.641, 7.865, 14.635], [1.448, 0.438, 5.319], [9.801, 0.612, 11.574], [4.343, 3.792, 13.13], [7.754, 7.709, 8.253], [10.262, 3.237, 11.22], [8.077, 10.421, 8.019], [7.483, 5.767, 10.925], [3.966, 3.282, 11.696], [0.643, 8.482, 5.382], [5.111, 9.277, 5.943], [0.287, 9.986, 5.941], [4.492, 8.036, 6.826], [2.027, 2.975, 5.281], [0.948, 0.635, 8.566], [1.867, 4.512, 7.242], [9.516, 4.646, 13.355], [8.407, 9.661, 21.436], [0.993, 4.916, 15.629], [4.526, 9.654, 22.922], [5.826, 2.657, 19.073], [9.904, 0.796, 18.823], [5.897, 6.568, 18.593], [8.582, 9.65, 19.36], [2.042, 5.8, 17.144], [3.362, 4.33, 17.285], [4.385, 7.853, 18.479], [0.572, 0.899, 22.533], [4.283, 7.957, 14.998], [7.292, 0.912, 21.153], [8.547, 2.57, 19.353], [7.948, 2.234, 10.534], [5.824, 0.907, 22.547], [7.544, 5.963, 17.573], [3.164, 6.145, 21.442], [3.797, 9.652, 19.232], [1.717, 9.647, 22.961], [8.181, 8.014, 17.347], [4.526, 6.148, 22.924], [0.835, 5.531, 18.642], [1.718, 6.144, 22.961], [10.43, 7.224, 14.15], [6.971, 6.16, 22.975], [1.721, 2.646, 22.96], [4.805, 6.192, 14.804], [4.576, 4.404, 20.959], [0.574, 7.898, 22.538], [4.572, 0.902, 20.961], [0.573, 4.397, 22.537], [9.653, 4.228, 15.269], [3.297, 1.283, 17.287], [4.529, 2.656, 22.916], [6.941, 2.114, 12.979], [7.213, 2.506, 17.629], [9.785, 8.126, 18.778], [3.404, 6.18, 19.234], [4.54, 1.049, 18.87], [3.743, 1.663, 14.51], [10.029, 4.103, 18.923], [9.819, 0.911, 20.949], [3.408, 2.73, 19.397], [9.824, 7.906, 20.954], [4.576, 7.897, 20.964], [9.776, 9.661, 22.907], [5.823, 4.407, 22.549], [8.409, 6.16, 21.442], [8.854, 3.99, 17.255], [7.294, 7.909, 21.156], [6.972, 2.658, 22.969], [6.969, 9.658, 22.966], [3.213, 7.406, 16.858], [4.685, 4.449, 18.798], [8.607, 5.903, 15.761], [2.045, 0.897, 21.145], [9.778, 6.155, 22.915], [0.566, 2.461, 18.554], [8.407, 2.661, 21.438], [3.162, 9.648, 21.444], [0.503, 9.658, 18.555], [7.223, 9.775, 16.565], [0.139, 7.383, 16.918], [9.821, 4.409, 20.953], [2.05, 7.896, 21.152], [7.294, 4.414, 21.158], [2.046, 4.396, 21.147], [1.05, 1.472, 15.513], [9.78, 2.657, 22.909], [5.825, 7.904, 22.551], [3.162, 2.649, 21.439], [4.695, 3.373, 14.916], [4.948, 9.795, 12.067], [5.589, 8.67, 13.354], [2.701, 0.869, 15.618], [1.477, 6.043, 13.956], [2.87, 9.654, 15.373], [1.101, 5.357, 12.074], [5.354, 5.326, 13.301], [2.51, 7.732, 13.721], [8.658, 0.911, 17.235], [9.494, 7.718, 15.477], [6.303, 4.408, 17.501], [8.9, 2.374, 14.785], [6.174, 0.6, 17.696], [2.291, 2.781, 17.941], [9.44, 9.481, 15.546], [9.787, 0.863, 15.542]]}, "structure_after_r2SCAN": {"cell_angstrom": [10.5, 10.5, 28.0], "elements": "Si O O O O Si O Si O O O O O O O O Si O O O O Si Si O Si Si Si Si O O O O O O O O O Si O O O Si Si O O O Si O Si Si Si Si O O Si O O O O O O O Si Si O O Si Si O Si O O Hf O O O Hf O O Hf O Hf Hf Hf O O O Hf Hf Hf O O O O O O O O O O O Hf O Hf Hf O O O Hf Hf O Hf O Hf O O O O O Hf Hf O O O O O Hf O O O O Hf Hf O Hf O O O O O O O Hf Hf Li Li O Mo Li O O Li O O Mo O O O Li O Li", "tags": "11111001100110100000000001110111011111111100100110011011011010110000000121211111112121121212121212212222112111111121222221222111221221112222122211111111111111111", "positions_angstrom": [[1.862, 8.33, 12.349], [6.863, 4.342, 11.636], [6.723, 0.11, 14.62], [0.267, 8.685, 12.021], [4.134, 0.044, 10.252], [8.188, 0.898, 6.674], [1.486, 5.811, 5.025], [2.768, 0.388, 11.02], [8.16, 5.766, 18.929], [5.612, 6.841, 7.022], [10.018, 4.666, 8.285], [8.997, 5.629, 10.892], [6.365, 2.569, 15.366], [2.063, 1.444, 7.645], [8.961, 9.04, 10.053], [3.98, 1.221, 5.697], [5.26, 0.381, 6.267], [0.76, 6.857, 7.341], [5.217, 0.581, 7.868], [10.128, 4.132, 5.778], [8.543, 2.496, 7.001], [6.962, 6.324, 7.82], [1.515, 7.2, 5.934], [6.756, 0.891, 5.862], [4.861, 9.972, 8.976], [2.147, 5.712, 11.004], [9.448, 1.841, 10.537], [7.187, 1.659, 14.326], [9.312, 0.175, 5.7], [2.799, 1.932, 11.514], [6.823, 6.857, 11.924], [3.269, 4.564, 10.938], [3.102, 7.544, 6.148], [2.5, 7.274, 11.251], [5.168, 2.629, 10.792], [2.588, 9.805, 12.227], [6.291, 9.414, 9.585], [9.938, 4.637, 11.791], [1.622, 0.073, 9.911], [10.199, 1.534, 9.118], [6.743, 5.72, 9.363], [6.67, 2.737, 11.369], [1.259, 4.335, 5.739], [4.125, 8.691, 8.283], [1.485, 5.759, 9.574], [7.865, 5.227, 6.955], [2.407, 1.551, 6.015], [8.067, 9.101, 12.463], [6.878, 8.108, 13.033], [0.943, 5.465, 8.162], [9.067, 4.085, 7.034], [7.769, 9.153, 8.966], [5.216, 8.333, 16.595], [0.387, 9.993, 7.564], [9.39, 9.446, 11.559], [7.323, 7.796, 14.564], [1.448, 0.438, 5.319], [9.622, 0.571, 11.549], [4.314, 3.692, 13.088], [7.754, 7.709, 8.253], [10.144, 3.184, 11.112], [8.077, 10.421, 8.019], [7.367, 5.703, 10.884], [3.868, 3.191, 11.662], [0.643, 8.482, 5.382], [5.111, 9.277, 5.943], [0.287, 9.986, 5.941], [4.492, 8.036, 6.826], [2.027, 2.975, 5.281], [0.948, 0.635, 8.566], [1.867, 4.512, 7.242], [9.302, 4.478, 13.24], [7.896, 9.37, 21.177], [0.564, 4.65, 15.609], [4.015, 9.364, 22.663], [5.346, 2.396, 18.85], [9.448, 0.529, 18.588], [5.417, 6.189, 18.449], [8.101, 9.37, 19.092], [1.611, 5.63, 17.113], [2.881, 4.103, 17.09], [3.998, 7.595, 18.291], [0.061, 0.609, 22.274], [4.116, 7.605, 14.884], [6.781, 0.622, 20.894], [8.077, 2.312, 19.097], [7.844, 2.178, 10.374], [5.313, 0.616, 22.287], [7.018, 5.708, 17.269], [2.653, 5.854, 21.183], [3.338, 9.393, 18.954], [1.206, 9.356, 22.701], [7.838, 7.74, 17.129], [4.016, 5.858, 22.664], [0.264, 5.428, 18.547], [1.208, 5.854, 22.702], [10.104, 7.058, 13.97], [6.461, 5.87, 22.715], [1.211, 2.355, 22.7], [4.874, 5.893, 14.792], [4.066, 4.114, 20.699], [0.064, 7.607, 22.278], [4.062, 0.612, 20.702], [0.063, 4.107, 22.277], [9.281, 4.002, 15.131], [2.91, 1.167, 16.924], [4.019, 2.366, 22.656], [6.778, 1.911, 12.766], [6.767, 2.249, 17.426], [9.364, 7.827, 18.566], [2.88, 5.939, 18.979], [4.068, 0.794, 18.597], [3.905, 1.292, 14.194], [9.544, 3.891, 18.679], [9.308, 0.621, 20.69], [2.898, 2.412, 19.138], [9.313, 7.615, 20.694], [4.066, 7.606, 20.705], [9.266, 9.37, 22.648], [5.312, 4.116, 22.289], [7.899, 5.87, 21.183], [8.343, 3.8, 17.036], [6.784, 7.618, 20.897], [6.461, 2.368, 22.709], [6.458, 9.368, 22.706], [2.893, 7.108, 16.64], [4.229, 4.184, 18.557], [8.267, 5.722, 15.534], [1.535, 0.607, 20.886], [9.267, 5.865, 22.656], [0.058, 2.235, 18.217], [7.897, 2.371, 21.178], [2.652, 9.358, 21.184], [0.048, 9.399, 18.382], [6.924, 9.546, 16.346], [-0.147, 7.187, 16.74], [9.31, 4.118, 20.693], [1.539, 7.605, 20.893], [6.783, 4.123, 20.898], [1.535, 4.106, 20.888], [1.035, 1.03, 14.731], [9.269, 2.366, 22.65], [5.314, 7.614, 22.292], [2.651, 2.358, 21.179], [4.68, 3.561, 14.91], [5.216, 10.538, 13.492], [5.327, 8.553, 13.339], [2.663, 0.624, 15.211], [1.14, 5.914, 13.895], [2.933, 9.425, 15.291], [0.939, 5.281, 12.04], [5.425, 5.182, 13.147], [2.294, 7.545, 13.708], [8.21, 0.651, 16.998], [9.182, 7.504, 15.323], [5.789, 4.118, 17.219], [8.75, 2.056, 14.583], [5.707, 0.38, 17.371], [1.821, 2.542, 17.65], [9.125, 9.286, 15.426], [9.767, 0.542, 15.081]]}, "run_times": ["melt and quench of 2 cells with the learned potential PET-MAD, 64 runs (161 atoms): 2,026 to 5,312 s each on 4 vCPUs (AMD EPYC, Intel Xeon).", "r²SCAN relaxation, 128 runs (161 atoms): 101 to 1,311 s each on 16 vCPUs (AMD EPYC, Intel Xeon).", "HSE06 single point, 4 runs (161 atoms): 416 to 1,036 s each on 16 vCPUs (AMD EPYC, Intel Xeon)."]}